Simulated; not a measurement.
{"property": "XPS core-level shifts at a defect", "host": "4H-SiC", "formula": "SiC", "space_group": "P6_3mc", "defect": "Ga on a site of Si next to Ga on a site of Si", "symbol": "Ga_Si–Ga_Si(0)", "charge": 0, "method": "Every value is calculated by DFT, and not measured, in the plane-wave PAW program VASP 6.6.1. The cell has 160 sites, on a lattice from r²SCAN in our DFT code, with one mean-value k-point, a cutoff of 410 eV, a finer grid for the density than usual and the PAW files C, Ga_d_GW and Si_GW. The start is the lowest state of this charge in an earlier search of many sites, shapes and spins, in r²SCAN and HSE06. Its relaxation is in the meta-GGA r²SCAN, as a closed shell. That state's bonds, charges and core levels are used to choose at most three atoms, within 5.5 Å of the defect. On that structure, r²SCAN, the screened hybrid HSE06 and the GGA PBEsol give each one's binding energy as the difference of two total energies (ΔSCF), without and with a whole core hole. Its electron leaves the cell, the valence electrons relax, and the atoms and the other core electrons are held. The hole has no spin, and there is no spin–orbit coupling. Such an energy holds a constant of the PAW file, so only its shift is given, from a reference in the same supercell. Our own code aligns each cell with the perfect one by its far atoms' core levels, and takes out the potential of a charged defect's images, as Kumagai and Oba's point charges (Phys. Rev. B 89, 195205) in the crystal's calculated static permittivity. Bader charges are from critic2, with the smooth valence density summed in the whole density's basins, so they can differ from all-electron ones. The warm-ups start from neutral atoms' density, which in a charged cell draws a harmless warning from VASP's mixer (BRMIX).", "definitions": "A positive shift is to a higher binding energy. It's that between two peaks of one sample, with one Fermi level, in the limit of few defects. A defect that moves the Fermi level also moves all the peaks together, which isn't counted. A charged defect's own potential is counted, with no screening by free carriers or by a nearby defect of the other sign. The initial-state part is from the Kohn–Sham core level in the ground state, and the screening part is the rest, which is negative where the electrons screen the hole better than at the reference. The final state is the one that an SCF with a closed shell reached, and there are no satellites, widths or intensities. Few atoms lie beside a dilute defect, so a shift doesn't show that its peak could be seen. A small v is a vacancy.", "lab_check": "This method missed its lab check, whose mark was a mean miss of 25%. On 36 shifts of a host's atom with one or two known bonds changed, r²SCAN's mean miss was 0.63 eV, or 56% of the measured shifts' mean size (59% in HSE06 and 52% in PBEsol). Of the 34 that were measured at 0.3 eV or more, it gave 33 the right sign and 1 almost no shift, but it gave the smaller shift of Si–H in silicon the wrong sign. All are lines of O, C, Si, Ge or As, so no metal's line was checked, and none was measured at a lone defect in a bulk crystal. They are of the same bond at a surface, at an interface or in a film, where its strain, screening and charge differ. Our shift was too large in 13 of the 14 where our defect was charged (mostly O–H), and too small in 15 of the 22 where it was neutral. On 6 shifts between two forms of a guest, mostly in heavily doped or implanted samples, r²SCAN's mean miss was 2.55 eV (89%), with every sign right. Most of that miss is from two shifts in SiO₂ between forms of opposite charge, which it made about 2.5 times too large.", "known_error": "In our tests in r²SCAN, a cell about twice as large moved 35 shifts at 16 charged defects by a mean 0.02 eV (1.5% of their mean size) and at most 0.08, and 12 shifts at 6 neutral ones by a mean 0.04 eV (6%) and at most 0.15, at a deep defect in silicon. A cutoff of 600 eV with harder PAW files for the light elements moved 20 shifts by a mean 0.01 eV (0.7%). Like atoms' core levels in the perfect cells differ by up to 0.04 eV, and mostly by under 0.01, so a shift of under 0.1 eV means little. Searching 61 defects again, with three times the random moves, found a lower state at 7 of their 183 stable charges (4%).", "notes": ["In the search for starts, another spin was too close to this closed shell to tell which is lower.", "In r²SCAN a triplet of Ga_Si–Ga_Si(0) lies 0.01 eV above the closed shell, at its structure, so the closed shell may not be the ground state."], "lines": [{"line": "Ga 2p", "atom": "Ga1", "which": "the defect's own Ga", "neighbours_in_r²SCAN": "4 C at 1.98 to 2.06 Å", "Bader_charge_in_r²SCAN_e": 1.23, "against": "the line of Ga_Si(-1) in the same crystal", "no_value": {"r²SCAN": "With the core hole, the far atoms feel about half of the usual charge or less, by a rough test of ours. So unless a filled defect level is only polarised, the valence band may have given the defect much of an electron, leaving a hole spread over the cell, whose energy this cell can't give."}}, {"line": "C 1s", "atom": "C7", "which": "the C whose bonds the defect changes most, or one of several such, which is on or near a site of its own, 2.0 Å from the nearest part of the defect", "neighbours_in_r²SCAN": "2 Si at 1.82 to 1.83 Å and 2 Ga at 1.99 to 2.04 Å", "Bader_charge_in_r²SCAN_e": -2.08, "against": "the line of C on the same kind of site in the perfect crystal", "no_value": {"r²SCAN": "With the core hole, the far atoms feel about half of the usual charge or less, by a rough test of ours. So unless a filled defect level is only polarised, the valence band may have given the defect much of an electron, leaving a hole spread over the cell, whose energy this cell can't give."}}, {"line": "C 1s", "atom": "C3", "which": "of the C at and around the defect, the one with the largest initial-state shift, which is on or near a site of its own, 2.0 Å from the nearest part of the defect", "neighbours_in_r²SCAN": "3 Si at 1.85 to 1.86 Å and 1 Ga at 1.98 Å", "Bader_charge_in_r²SCAN_e": -2.51, "against": "the line of C on the same kind of site in the perfect crystal", "note": "With the hole the lowest empty level lies only 0.10 eV in r²SCAN and 0.08 eV in PBEsol above the highest filled one, at this k-point. So some charge may have fallen towards that hole, or another final state may lie close by, and this shift is less sure.", "shift_eV": {"r²SCAN": -0.5, "HSE06": -0.48, "PBEsol": -0.46}, "shift_from_the_mean_line_of_all_its_sites_eV": {"r²SCAN": -0.53, "HSE06": -0.5, "PBEsol": -0.49}, "agreement_between_methods": "The three methods agree on the sign. They span 0.04 eV, or 8% of their mean size.", "parts_in_r²SCAN_eV": {"initial_state": -0.32, "screening": -0.18}, "alignment_and_images_included_in_r²SCAN_eV": -0.07, "reference_sites_in_r²SCAN": [{"is_this_atom's": true, "share": 0.5, "neighbours": "4 Si at 1.88 to 1.90 Å", "Bader_charge_e": -2.77, "shift_from_the_mean_eV": -0.03}, {"share": 0.5, "neighbours": "4 Si at 1.89 Å", "Bader_charge_e": -2.77, "shift_from_the_mean_eV": 0.03}]}], "structure_in_r²SCAN": {"shape": "One Ga lies on a 4-fold site of Si, with 4 C at 1.98 to 2.06 Å. One Ga lies on a 4-fold site of Si, with 4 C at 1.98 to 2.04 Å. Those two atoms are 3.04 Å apart. The site of Si that holds Ga is of kind 2 of 2, which has 4 C at 1.89 to 1.90 Å in the perfect crystal. The site of Si that holds Ga is of kind 2 of 2, which has 4 C at 1.89 to 1.90 Å in the perfect crystal.", "largest_force_eV_per_Å": 0.02, "triplet_above_the_closed_shell_at_this_structure_and_k_point_eV": 0.01, "nearest_and_most_shifted_atoms": {"columns": "atom, x, y and z (Å from the defect's middle), Bader charge (e), and initial-state shift (eV; C 1s, Ga 2p and Si 2p) from its own site in the perfect crystal, or for one of the defect's own atoms from its reference", "rows": ["Ga1 1.518 0.004 0.003 +1.23 +0.79", "Ga2 -1.517 -0.004 -0.002 +1.23 +0.81", "C3 1.551 -0.029 1.977 -2.51 -0.32", "C4 -1.513 -0.032 1.973 -2.51 -0.30", "C5 1.552 1.853 -0.701 -2.51 -0.30", "C6 -1.508 1.847 -0.701 -2.51 -0.31", "C7 0.039 -1.072 -0.771 -2.08 +0.21", "C8 -3.135 -0.996 -0.715 -2.45 +0.03", "C9 3.178 -0.991 -0.714 -2.39 +0.30", "Si10 1.552 1.743 2.510 +2.78 -0.17", "Si11 -1.514 1.742 2.507 +2.78 -0.16", "Si12 -3.048 2.643 -0.034 +2.77 -0.11", "Si13 0.016 2.673 -0.035 +2.78 -0.27", "Si14 -4.594 -0.038 -0.032 +2.76 -0.01", "Si15 3.082 2.655 -0.032 +2.77 -0.15", "Si16 -3.052 -0.928 2.501 +2.78 -0.11", "Si17 0.017 -0.925 2.530 +2.79 -0.24"]}, "references": {"Ga_Si(-1)": "One Ga lies on a 4-fold site of Si, with 4 C at 2.00 to 2.01 Å. The site of Si that holds Ga is of kind 2 of 2, which has 4 C at 1.89 to 1.90 Å in the perfect crystal."}, "primitive_cell_Å": ["3.0779 0.0000 0.0000", "-1.5390 2.6655 0.0000", "0.0000 0.0000 10.0772"], "supercell_matrix": [[0, 4, 0], [2, -1, -1], [-5, -2, 0]], "nearest_image_Å": 12.3}, "run_times": ["r²SCAN relaxation in VASP, with core levels and a triplet's single point, 2 runs (160 atoms): 367 to 921 s each on 16 vCPUs (AMD EPYC).", "r²SCAN relaxation of the perfect cell in VASP, with core levels (160 atoms): 178 s on 16 vCPUs (AMD EPYC).", "r²SCAN single point in VASP, and its Bader charges in critic2, 3 runs (160 atoms): 277 to 432 s each on 16 vCPUs (AMD EPYC).", "r²SCAN single points without a core hole and with each, in VASP, from a semilocal warm-up, 3 runs (160 atoms): 264 to 839 s each on 16 vCPUs (AMD EPYC, Intel Xeon).", "HSE06 single point without a core hole, in VASP, from a semilocal warm-up, 2 runs (160 atoms): 517 to 745 s each on 16 vCPUs (AMD EPYC).", "HSE06 single point with a core hole, in VASP, from a semilocal warm-up, 3 runs (160 atoms): 405 to 1,073 s each on 16 vCPUs (AMD EPYC, Intel Xeon).", "PBEsol single points without a core hole and with each, in VASP, from a semilocal warm-up, 2 runs (160 atoms): 266 to 617 s each on 16 vCPUs (AMD EPYC).", "PBEsol single point without a core hole, in VASP, from a semilocal warm-up (160 atoms): 79 s on 16 vCPUs (AMD EPYC)."]}